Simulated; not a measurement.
{"formula": "Sr2EuRhO6", "space_group": "P2_1/c", "property": "band gap", "method": {"name": "HSE06, without phonons or spin–orbit coupling", "program": "dft", "known_error": "In our one test on a magnet of a 4d or 5d metal HSE06's gap was about 2 eV wider than the measured one, and in 44 magnetic insulators of 3d metals it missed by 0.7 eV on average."}, "notes": ["The least direct gap is taken within one spin.", "HSE06's band edges were sought on its k-mesh, at points where the ground state's bands lie at or near their edges, and where its own levels pointed to a narrower gap. So a place that symmetry doesn't fix is usually taken from those bands, and is only rough.", "HSE06 with spin–orbit coupling isn't set up here for magnets.", "Spin–orbit coupling, which is left out, splits a partly filled f shell, and may change this gap markedly.", "Coordinates of k are in the reciprocal axes of the conventional cell.", "The remaining notes are on the crystal's structure and ground state.", "r²SCAN can make the volume of a compound of divalent Eu 5% too small. It also binds trivalent Eu too weakly, by about 0.6 eV for each Eu atom beyond its usual error, in our test against measurement.", "r²SCAN can give a metal moments that are too large, or that the real one lacks, and can choose the wrong order."], "caution": "Some of these results are doubtful; see the notes after them.", "structure": {"cell": {"a": 5.807, "b": 5.845, "c": 9.995, "beta": 124.96}, "sites": [["Sr", "4e", 0.2605, 0.0393, 0.752], ["Eu", "2a", 0, 0, 0], ["Rh", "2d", 0.5, 0, 0.5], ["O", "4e", 0.1882, 0.0196, 0.2677], ["O", "4e", 0.2744, 0.6943, 0.0403], ["O", "4e", 0.3492, 0.2276, 0.0419]], "relaxed_in": "r²SCAN", "starting_structure": "a guess, made by putting other elements into another crystal's structure, and relaxing or resizing it with learned potentials"}, "values": {"band_gap_eV": 0.75, "gap_type": "indirect", "valence_top_at": "zone-boundary point k = (0.5, 0, 0)", "conduction_bottom_at": "Γ", "least_direct_gap_eV": 0.92, "least_direct_gap_at": "near k = (0, 0, 0.35)", "band_gap_with_spin_orbit_eV": null}, "ground_state": {"method": "r²SCAN", "program": "dft", "energy_above_hull_meV_per_atom": 0, "band_gap_eV": 0.0, "magnetic_order": "ferrimagnetic"}, "notes_on_the_results": {"notes": ["Both edges belong to the majority spin.", "HSE06 can hold up moments and open a false gap in a compound of a 4d or 5d metal that is really a metal, as many ruthenates and molybdates are.", "The structure was relaxed as a metal's, since r²SCAN leaves it no gap.", "The remaining notes are on the crystal's structure and ground state.", "Its Eu has a moment of about 6 μB, which marks it as trivalent, or nearly so. The real trivalent ion has no moment in its ground state, since its orbital moment, which is left out here, cancels its spin. r²SCAN also puts its one empty majority-spin 4f level at or just above the Fermi level, which closes any real gap or makes it far too narrow.", "r²SCAN puts europium's filled 4f states too high, which often closes a gap, and then makes its magnetic order unreliable. In that functional the crystal's electrons nearly fill whole bands, so the real one may well be a semiconductor.", "The ground state leaves out spin–orbit coupling, which is strong on Rh, and can change or remove the moments, and with them the order and any gap."]}, "run_times": {"this_property": ["HSE06 single point with band energies, 4 runs (20 atoms, 60 k-points, spin-polarised): from 3.8 min to 7.0 min (both of those: bands at 11 k-points) on 16 vCPUs (Intel Xeon), summing to 22 min.", "PBEsol+U single point, 6 runs (20 atoms, 8 k-points, spin-polarised): 21 to 30 s each on 4 vCPUs (Intel Xeon), summing to 2.4 min.", "PBEsol+U search for the lowest filling of the orbitals (20 atoms, 8 k-points, spin-polarised, light settings): 3.8 min on 4 vCPUs (Intel Xeon).", "Together these used 6.3 vCPU-hours."]}}